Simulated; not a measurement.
{"material": "rutile TiO₂ with 2 La for Ti and 1 W for Ti in 16 formula units, in the lowest arrangement found, stress-free", "wanted": "its energy against competing phases", "series": ["rutile TiO₂ with 2 La for Ti in 16 formula units, made neutral, in the lowest arrangement found, stress-free: what makes it neutral changes", "rutile TiO₂ with n times 2 La for Ti and 1 W for Ti, in the lowest arrangement found, stress-free: the share changes", "rutile TiO₂ with 2 M for Ti and 1 W for Ti in 16 formula units, in the lowest arrangement found, stress-free: M changes", "rutile TiO₂ with 2 La for Ti and 1 M for Ti in 16 formula units, in the lowest arrangement found, stress-free: M changes"], "method": "Plane-wave PAW DFT in VASP 6.6.1 (a patched build, r10 and r13), at 0 K and without spin, in a neutral periodic cell, Ti₁₃La₂WO₃₂. It has a cutoff of 600 eV, mostly the GW potentials, a correction for Pulay stress, and 8 k-points, moved a quarter of a step off Γ. The learned potential PET-MAD relaxed all 27 distinct arrangements of the added and missing atoms. It then searched for distortions from 201 shaken starts, and PBEsol relaxed its lowest 6 minima and went on from the lowest. The arrangements had two searches, of which the second and longer favoured symmetric ones, and replaced the first only if PBEsol put it 3 meV per formula unit lower. As the cell repeats, its added La and W atoms form endless rows of sites under 4.7 Å apart, with the arrangement that is lowest in r²SCAN+rVV10 and the LDA. Each functional relaxed the atoms and the lattice itself, and went on downhill wherever a vibration at Γ was unstable, alone or with a strain, whose stiffness was taken from the learned potential. So only distortions with this cell's period were tried. PBEsol had put 3 other forms of the rutile cell, with up to 2.8% less volume, within 10 meV per formula unit of its own, so r²SCAN+rVV10 and the LDA then relaxed them too. Since the functionals then had different forms of the rutile cell, PBEsol relaxed another functional's form too. That gave no minimum of this phase over 0.5 meV per formula unit below the one that each functional already had, which may be such a form itself. Each functional's values are for the lowest minimum of this phase that it reached, to within 0.5 meV per formula unit, and any force constants that it takes from PBEsol are for PBEsol's own relaxation of that form or of its start. Each other phase has its own search and relaxations, in a cell and on a k-mesh of its own. The α-PbO₂-type cell had no test of its vibrations in DFT. PBEsol had put another form of the anatase cell, with 3.3% less volume, within 9 meV per formula unit of its own, so r²SCAN+rVV10 and the LDA then relaxed it too. Since the functionals then had different forms of the anatase cell, PBEsol relaxed another functional's form too. That gave no minimum of this phase over 0.5 meV per formula unit below the one that each functional already had, which may be such a form itself. Each functional's values are for the lowest minimum of this phase that it reached, to within 0.5 meV per formula unit, and any force constants that it takes from PBEsol are for PBEsol's own relaxation of that form or of its start. HSE06's energies are for the r²SCAN+rVV10 structures, as PBEsol's on a fine k-mesh plus the hybrid's change from it on a coarse one. For the rutile and anatase cells it has the lower of two: on the form that r²SCAN+rVV10 kept, and on that functional's relaxation of the one that PBEsol had chosen.", "definitions": "A formula unit is that of the undoped host, TiO₂, with its share of any added or missing atoms. Energies have no zero-point or thermal part, and no surfaces. A cell's framework is the bonds of the cations on Ti's sites, up to 1.3 times each one's mean length. The cell counts as its phase while it keeps most of the ideal framework's bonds, gains few others, and keeps roughly its shape, so it may be tilted, distorted, or rebuilt around a dopant. Coordinations are Hoppe's effective ones.", "known_errors": ["Against measurements, where the first method is judged by marks that were set beforehand.", "The enthalpy from undoped rutile to anatase, brookite and α-PbO₂-type TiO₂, in r²SCAN+rVV10, PBEsol, the LDA and HSE06: 3 changes are off by 169%, 287%, 240% and 305% of their mean size (mark 50%); the sign is right in 0, 0, 0 and 0 of 3 (mark 100%). That misses.", "Every method here puts undoped anatase, brookite and α-PbO₂-type TiO₂ below rutile, though all three are measured to lie above it.", "In four cases, finer k-meshes moved these energies by up to 1.5 meV per formula unit (6% of that difference), and HSE06's by up to 4 meV (1% of that one).", "A doped cell is one arrangement, and not an average over them. So the arrangement, and the cell's shape, can decide the sign of a change, and of a trend with the share.", "The learned potential slightly favours polar forms. Of the first 135 cells that were searched again from another seed, two ended lower, by 1 and 4 meV per formula unit. "], "doubts": ["Some of these results are doubtful; see the notes after them."], "the anatase phase's energy over the rutile one's, in meV per formula unit": {"r²SCAN+rVV10": -13.8, "PBEsol": -52.2, "LDA": -36.5, "HSE06": -83.1, "methods_agree_on_the_sign": "yes"}, "the α-PbO₂-type phase's energy over the rutile one's, in meV per formula unit": {"r²SCAN+rVV10": -112.2, "PBEsol": -92.1, "LDA": -111.2, "HSE06": -83.7, "methods_agree_on_the_sign": "yes"}, "changes": {"from": "rutile TiO₂, stress-free", "the anatase phase's energy over the rutile one's, in meV per formula unit": {"r²SCAN+rVV10": -9.5, "PBEsol": 10.6, "LDA": -1.9, "HSE06": 8.2, "methods_agree_on_the_sign": "no"}, "the α-PbO₂-type phase's energy over the rutile one's, in meV per formula unit": {"r²SCAN+rVV10": -85.6, "PBEsol": -69.7, "LDA": -82.7, "HSE06": -77.5, "methods_agree_on_the_sign": "yes"}}, "each_phase_in_r²SCAN+rVV10": {"rutile": {"space_group": "P1", "a_b_c_A": [4.657, 4.702, 3.116], "volume_per_formula_unit_A3": 34.07, "mean_bond_A_and_coordination": {"Ti": [1.928, 5.2], "La": [2.37, 6.2], "W": [1.902, 5.8]}, "framework's_bonds": {"ideal": 96, "lost": 4, "new": 2}, "largest_shift_from_an_ideal_site_A": 0.56, "HSE06_gap_eV": 3.52}, "anatase": {"space_group": "P1", "a_b_c_A": [3.816, 3.708, 10.293], "volume_per_formula_unit_A3": 36.22, "mean_bond_A_and_coordination": {"Ti": [1.934, 5.5], "La": [2.431, 6.6], "W": [1.872, 5.2]}, "framework's_bonds": {"ideal": 96, "lost": 3, "new": 4}, "largest_shift_from_an_ideal_site_A": 1.34, "HSE06_gap_eV": 3.66}, "α-PbO₂-type": {"space_group": "P1", "a_b_c_A": [4.641, 5.585, 5.169], "volume_per_formula_unit_A3": 33.43, "mean_bond_A_and_coordination": {"Ti": [1.928, 5.2], "W": [1.892, 5.4], "La": [2.43, 7.0]}, "framework's_bonds": {"ideal": 96, "lost": 2, "new": 5}, "largest_shift_from_an_ideal_site_A": 0.77, "HSE06_gap_eV": 4.01}}, "notes_on_the_results": {"doubts": ["The rutile cell ends in another form in PBEsol than in r²SCAN+rVV10 and the LDA, so their values are for different structures, in which some distances differ by about 1.4 Å or more, even at one volume.", "The rutile cell is partly rebuilt, since in r²SCAN+rVV10, PBEsol and the LDA its framework has 2 bonds that the ideal phase lacks.", "The anatase cell ends in another form in PBEsol than in r²SCAN+rVV10 and the LDA, so their values are for different structures, in which some distances differ by about 2.7 Å or more, even at one volume.", "The anatase cell is partly rebuilt, since in r²SCAN+rVV10 and the LDA its framework has 4 bonds that the ideal phase lacks.", "The α-PbO₂-type cell is partly rebuilt, since its framework has 5 bonds that the ideal phase lacks.", "HSE06's energy for the rutile cell isn't for the form that r²SCAN+rVV10 kept, but for another of that functional's relaxed forms, which HSE06 puts 15 meV per formula unit lower.", "HSE06's energy for the anatase cell isn't for the form that r²SCAN+rVV10 kept, but for another of that functional's relaxed forms, which HSE06 puts 20 meV per formula unit lower."]}, "run_times": ["a search with the learned potential PET-MAD, 3 runs (48 atoms): 245 to 424 s each on 16 vCPUs (AMD EPYC, Intel Xeon).", "a search with the learned potential PET-MAD, 3 runs (48 atoms): 420 to 653 s each on 32 vCPUs (AMD EPYC).", "PBEsol relaxation in VASP, 24 runs (48 atoms): 191 to 1,373 s each on 32 vCPUs (AMD EPYC, Intel Xeon).", "PBEsol forces on displaced atoms in VASP, 70 runs (48 atoms): 1,194 to 7,992 s each on 32 vCPUs (AMD EPYC, Intel Xeon).", "r²SCAN+rVV10 relaxation in VASP, 16 runs (48 atoms): 434 to 2,360 s each on 32 vCPUs (AMD EPYC, Intel Xeon).", "PBEsol permittivity and Born charges by perturbation theory in VASP, 5 runs (48 atoms): 2,230 to 6,123 s each on 32 vCPUs (AMD EPYC, Intel Xeon).", "r²SCAN+rVV10 forces on displaced atoms in VASP, 41 runs (48 atoms): 927 to 2,219 s each on 32 vCPUs (AMD EPYC, Intel Xeon).", "LDA relaxation in VASP, 11 runs (48 atoms): 147 to 1,304 s each on 32 vCPUs (AMD EPYC, Intel Xeon).", "LDA forces on displaced atoms in VASP, 24 runs (48 atoms): 247 to 2,314 s each on 32 vCPUs (AMD EPYC, Intel Xeon).", "r²SCAN+rVV10 relaxation under constant forces in VASP, 4 runs (48 atoms): 1,757 to 2,582 s each on 32 vCPUs (AMD EPYC, Intel Xeon).", "r²SCAN+rVV10 levels on a fine mesh in VASP (48 atoms): 1,630 s on 32 vCPUs (AMD EPYC).", "PBEsol relaxation under constant forces in VASP, 2 runs (48 atoms): 649 to 874 s each on 32 vCPUs (AMD EPYC).", "PBEsol levels on a fine mesh in VASP, 6 runs (48 atoms): 643 to 1,715 s each on 32 vCPUs (AMD EPYC, Intel Xeon).", "LDA permittivity and Born charges by perturbation theory in VASP (48 atoms): 5,384 s on 32 vCPUs (Intel Xeon).", "LDA relaxation under constant forces in VASP, 2 runs (48 atoms): 627 to 893 s each on 32 vCPUs (AMD EPYC, Intel Xeon).", "LDA levels on a fine mesh in VASP (48 atoms): 1,163 s on 32 vCPUs (AMD EPYC).", "HSE06 single point in VASP, 5 runs (48 atoms): 2,028 to 4,040 s each on 32 vCPUs (AMD EPYC, Intel Xeon).", "dielectric-dependent hybrid single point in VASP (48 atoms): 1,656 s on 32 vCPUs (Intel Xeon)."]}